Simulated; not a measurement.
{"material": "amorphous SiO₂/largely crystalline HfO₂ with an oxide layer of 75% Eu and 25% U", "family": "dipole layers between amorphous silica and largely crystalline hafnia", "design": {"dopant": "Eu", "codopant": "U", "share": 25}, "added_cations_1e14_per_cm2": {"Eu": 5.44, "U": 1.81}, "method": "Learned potentials made this structure. NEP89 quenched the two films, and PET-MAD relaxed them, and then, with every mass set to 25 u, melted the middle of the stack at 5000 K, held it at 3200 K for 4.5 ps, cooled it to 1400 K in 9 ps and then to 100 K, and relaxed it. r²SCAN in VASP at 420 eV (PAW, Γ point, dipole correction) then relaxed it for up to 12 steps, towards 0.12 eV/Å. Atoms tagged 0 stayed where the potentials put them, and those tagged 2 moved as one body. A threshold shift is the vacuum step of a blank, which is the same stack with a layer of HfO₂, less this stack's. The learned potential is poor for open 4f shells, so it melted Y in place of Eu, and only the DFT relaxation tells the two apart. There Eu is trivalent, with its 4f electrons held in the core, so their levels are left out of the gap. Our DFT code has no PAW file of Eu, Gd or Yb with 4f in the core, so VASP calculated these cells. The undoped ones are our DFT code's.", "check_against_measurements": "This method missed its check: for six elements, differences between mean shifts were 0.32 V off, where 0.25 was allowed and predicting no change gives 0.44. That supports a large change's direction, and not its size. The other quantities are unchecked. No measured shift was compared for Eu. No measured shift was compared for U.", "limits": "There is no silicon channel, gate metal or fixed charge, and the layer was put at the interface by hand. The potentials have no explicit long-range electrostatics. PET-MAD's energies favour large dipoles more than r²SCAN's do, so it probably exaggerates differences between layers. The slab's free faces can set its gap. The melt's height is fixed by an assumed volume for each oxide, which the added thickness mostly repeats.", "note": "This is one small glass. Its step scatters from glass to glass by 0.6 to 1.2 V, depending on the layer, so only the mean of many is a prediction. A state's shares are of its weight inside VASP's PAW spheres, and another division would give other shares.", "zero_of_the_shifts": "The blank only adds HfO₂ to HfO₂, which should shift nothing, yet its vacuum step lies 0.26 ± 0.05 V from that of the stack with no layer, for an unknown cause. So the zero of these shifts is unsure by about that much, and those from the blank were mostly more negative than the measured ones.", "threshold_shift_of_all_cells_V": {"mean": -0.337, "standard_error": 0.071, "cells": 123, "mean_from_the_stack_with_no_layer": -0.099}, "r2SCAN": {"vacuum_step_hafnia_less_silica_eV": -0.171, "slab_gap_eV": 0.691, "highest_filled_state_shares": {"Si": 0.0, "O": 0.94, "Hf": 0.06, "Eu": 0.0, "U": 0.0}, "lowest_empty_state_shares": {"Si": 0.0, "O": 0.02, "Hf": 0.0, "Eu": 0.0, "U": 0.98}, "threshold_shift_V": -1.234, "largest_force_left_eV_per_angstrom": 0.273, "dopants": {"Eu": {"effective_coordination_number": 5.73, "oxygen_bond_angstrom": 2.329, "share_of_its_oxygens_on_Si": 0.35, "share_of_its_oxygens_on_Hf": 0.62}, "U": {"effective_coordination_number": 4.65, "oxygen_bond_angstrom": 2.026, "share_of_its_oxygens_on_Si": 0.42, "share_of_its_oxygens_on_Hf": 0.42}}, "Si_O_Si_bridges": 42, "oxygens_on_one_Si": 12, "O_O_bonds": 0}, "structure_from_the_learned_potentials": {"cell_angstrom": [10.5, 10.5, 29.0], "elements": "Si O Si O O Si Si O Si O O O O Si O Si O O O O Si O Si O O Si Si Si O O O O Si O O Si O O O Si O O O Si O Si O O O O O O O Si Si O O O O O O O Si Si Si O Si O O Si O O O Hf O O O Hf Hf O Hf O O O O O O O O O O Hf O O O Hf O O O Hf O O O O O Hf O O O Hf O Hf O Hf Hf O Hf O O O O O Hf Hf O Hf Hf O O O Hf O Hf Hf O O Hf O O O Hf O Hf Hf O O O O O O Eu O O O Eu U Eu U Eu O O O O O Eu O Eu", "tags": "00001100011011111111101000011110101011010100110101001100111000000000110012211121221212212221111111212211222122122122121112221111221221122122211111111111111111111111111", "positions_angstrom": [[4.75, 7.036, 8.407], [2.42, 5.132, 5.661], [0.911, 1.338, 5.926], [9.968, 1.146, 5.157], [6.324, 3.281, 12.021], [7.302, 5.609, 9.081], [4.015, 5.354, 6.038], [6.361, 6.863, 8.617], [9.177, 10.267, 5.59], [10.131, 8.388, 9.356], [4.423, 2.657, 10.473], [8.077, 5.046, 7.759], [0.018, 4.072, 10.018], [4.108, 1.066, 10.626], [6.354, 4.433, 9.679], [9.611, 9.623, 10.252], [2.305, 4.164, 10.416], [9.686, 7.13, 12.341], [4.604, 0.512, 9.157], [2.2, 8.521, 9.456], [1.354, 4.63, 9.155], [4.184, 5.686, 7.647], [3.357, 8.09, 10.567], [8.884, 2.545, 7.871], [4.571, 6.675, 5.25], [6.017, 2.934, 6.013], [1.333, 4.062, 6.254], [6.002, 3.071, 10.456], [0.215, 9.811, 11.478], [1.888, 6.202, 14.063], [4.784, 8.915, 10.759], [9.097, 10.41, 7.23], [6.729, 4.264, 13.246], [2.568, 8.235, 5.269], [2.568, 0.576, 10.738], [8.727, 3.839, 6.898], [7.108, 3.255, 14.455], [6.732, 1.746, 9.715], [7.56, 3.459, 5.809], [8.316, 6.463, 11.838], [10.188, 4.301, 6.261], [7.658, 6.312, 15.0], [1.618, 2.688, 5.42], [0.97, 7.788, 8.622], [1.131, 6.193, 8.808], [1.29, 0.551, 11.744], [4.386, 8.223, 7.346], [5.566, 5.271, 13.933], [6.209, 0.022, 7.265], [9.747, 0.609, 9.597], [0.701, 8.116, 7.087], [10.209, 9.089, 5.069], [0.649, 2.007, 11.549], [1.004, 3.564, 11.265], [6.171, 10.5, 5.635], [0.667, 1.459, 7.525], [8.31, 6.12, 10.234], [1.126, 4.123, 12.759], [3.998, 6.81, 9.817], [5.818, 1.536, 5.174], [7.659, 10.104, 5.059], [1.819, 3.884, 7.776], [4.148, 8.184, 5.724], [5.887, 1.155, 8.375], [1.2, 8.951, 5.783], [4.926, 4.071, 5.621], [9.696, 1.158, 8.116], [5.078, 9.391, 5.134], [7.994, 5.091, 12.663], [1.316, 4.714, 14.252], [1.77, 10.483, 5.795], [5.759, 2.565, 7.584], [5.142, 3.796, 16.485], [4.341, 2.499, 23.516], [0.341, 9.503, 21.928], [9.379, 9.867, 18.597], [2.023, 3.739, 15.37], [5.864, 5.661, 16.03], [7.007, 7.749, 22.413], [1.618, 4.264, 20.346], [4.344, 5.998, 23.515], [3.198, 0.75, 23.938], [3.809, 5.861, 16.158], [5.64, 7.748, 23.886], [1.653, 7.744, 20.303], [0.343, 6.001, 21.928], [5.592, 9.502, 21.93], [7.839, 0.808, 16.437], [0.388, 4.249, 23.883], [8.117, 2.499, 22.125], [8.12, 6.0, 22.123], [6.424, 2.287, 16.022], [10.353, 6.154, 17.473], [2.886, 8.683, 15.06], [8.517, 4.023, 16.686], [0.723, 6.0, 19.663], [6.817, 4.015, 20.237], [4.392, 0.773, 19.683], [8.448, 4.25, 23.936], [8.045, 4.127, 18.698], [5.589, 2.501, 21.929], [3.2, 7.75, 23.937], [9.729, 4.541, 19.614], [6.939, 0.771, 20.271], [0.338, 2.498, 21.925], [9.593, 2.498, 23.512], [3.197, 4.25, 23.94], [1.367, 3.063, 17.898], [5.639, 4.248, 23.885], [9.596, 9.499, 23.516], [1.16, 0.75, 20.139], [9.592, 5.998, 23.513], [0.391, 0.751, 23.885], [0.522, 9.315, 19.774], [1.756, 4.25, 22.412], [2.87, 9.5, 22.126], [7.888, 0.752, 18.508], [5.592, 5.999, 21.928], [0.203, 0.708, 15.9], [6.801, 7.975, 20.276], [6.659, 2.436, 18.161], [8.45, 0.752, 23.94], [4.343, 9.5, 23.515], [7.006, 0.75, 22.414], [5.134, 8.934, 13.629], [7.943, 7.858, 18.721], [5.334, 9.532, 19.806], [5.473, 7.619, 15.982], [2.867, 2.5, 22.127], [2.87, 5.999, 22.126], [0.534, 2.677, 19.724], [5.64, 0.751, 23.887], [1.756, 0.749, 22.411], [3.047, 4.25, 17.32], [2.228, 5.862, 18.226], [8.118, 9.5, 22.132], [1.758, 7.75, 22.412], [1.238, 9.01, 17.849], [8.449, 7.747, 23.939], [0.39, 7.751, 23.884], [7.006, 4.25, 22.412], [10.464, 8.032, 15.235], [10.266, 9.49, 16.606], [5.314, 2.506, 19.829], [6.992, 7.408, 12.108], [10.295, 4.694, 14.876], [6.679, 9.549, 18.18], [8.448, 8.313, 16.694], [7.518, 9.87, 13.525], [1.728, 0.11, 13.219], [10.426, 2.776, 16.282], [5.254, 0.775, 15.487], [2.775, 7.84, 12.049], [9.691, 7.558, 19.642], [6.665, 9.421, 15.627], [6.398, 9.393, 12.018], [3.682, 10.488, 14.124], [9.222, 6.214, 16.002], [0.847, 8.162, 13.23], [4.837, 0.63, 12.05], [4.14, 8.424, 18.838], [7.365, 6.029, 17.851], [8.077, 9.492, 10.698], [4.02, 3.604, 18.903], [3.065, 7.75, 17.215], [9.308, 2.238, 18.659], [3.948, 7.055, 14.008]]}, "structure_after_r2SCAN": {"cell_angstrom": [10.5, 10.5, 29.0], "elements": "Si O Si O O Si Si O Si O O O O Si O Si O O O O Si O Si O O Si Si Si O O O O Si O O Si O O O Si O O O Si O Si O O O O O O O Si Si O O O O O O O Si Si Si O Si O O Si O O O Hf O O O Hf Hf O Hf O O O O O O O O O O Hf O O O Hf O O O Hf O O O O O Hf O O O Hf O Hf O Hf Hf O Hf O O O O O Hf Hf O Hf Hf O O O Hf O Hf Hf O O Hf O O O Hf O Hf Hf O O O O O O Eu O O O Eu U Eu U Eu O O O O O Eu O Eu", "tags": "00001100011011111111101000011110101011010100110101001100111000000000110012211121221212212221111111212211222122122122121112221111221221122122211111111111111111111111111", "positions_angstrom": [[4.75, 7.036, 8.407], [2.42, 5.132, 5.661], [0.911, 1.338, 5.926], [9.968, 1.146, 5.157], [6.213, 3.362, 11.994], [7.313, 5.622, 9.075], [4.015, 5.354, 6.038], [6.361, 6.863, 8.617], [9.177, 10.267, 5.59], [10.126, 8.368, 9.35], [4.37, 2.723, 10.368], [8.077, 5.046, 7.759], [-0.053, 4.105, 9.922], [4.013, 1.14, 10.531], [6.368, 4.436, 9.647], [9.573, 9.605, 10.216], [2.22, 4.174, 10.456], [9.576, 7.263, 12.352], [4.542, 0.56, 9.09], [2.203, 8.566, 9.395], [1.34, 4.636, 9.142], [4.184, 5.686, 7.647], [3.356, 8.159, 10.506], [8.884, 2.545, 7.871], [4.571, 6.675, 5.25], [6.017, 2.934, 6.013], [1.333, 4.062, 6.254], [5.956, 3.101, 10.428], [0.166, 9.848, 11.43], [1.86, 6.266, 13.909], [4.785, 8.994, 10.65], [9.097, 10.41, 7.23], [6.7, 4.313, 13.216], [2.568, 8.235, 5.269], [2.459, 0.689, 10.631], [8.727, 3.839, 6.898], [7.142, 3.255, 14.349], [6.689, 1.733, 9.745], [7.56, 3.459, 5.809], [8.241, 6.55, 11.832], [10.188, 4.301, 6.261], [7.555, 6.587, 14.93], [1.618, 2.688, 5.42], [0.97, 7.788, 8.622], [1.168, 6.204, 8.813], [1.199, 0.628, 11.661], [4.386, 8.223, 7.346], [5.575, 5.315, 13.932], [6.209, 0.022, 7.265], [9.699, 0.602, 9.588], [0.701, 8.116, 7.087], [10.209, 9.089, 5.069], [0.508, 2.061, 11.496], [0.853, 3.616, 11.231], [6.171, 10.5, 5.635], [0.667, 1.459, 7.525], [8.287, 6.172, 10.238], [0.868, 4.195, 12.715], [3.993, 6.841, 9.818], [5.818, 1.536, 5.174], [7.659, 10.104, 5.059], [1.819, 3.884, 7.776], [4.148, 8.184, 5.724], [5.887, 1.155, 8.375], [1.2, 8.951, 5.783], [4.926, 4.071, 5.621], [9.696, 1.158, 8.116], [5.078, 9.391, 5.134], [7.947, 5.161, 12.634], [1.222, 4.82, 14.171], [1.77, 10.483, 5.795], [5.759, 2.565, 7.584], [5.118, 3.945, 16.381], [4.286, 2.744, 23.384], [0.286, 9.748, 21.795], [9.353, 10.11, 18.504], [1.968, 3.84, 15.243], [5.823, 5.804, 16.013], [6.952, 7.994, 22.281], [1.554, 4.495, 20.218], [4.289, 6.242, 23.382], [3.143, 0.994, 23.805], [3.759, 5.962, 16.046], [5.585, 7.992, 23.753], [1.597, 7.964, 20.171], [0.288, 6.246, 21.795], [5.537, 9.746, 21.797], [7.88, 1.05, 16.361], [0.333, 4.494, 23.75], [8.062, 2.744, 21.992], [8.065, 6.244, 21.99], [6.404, 2.455, 15.972], [10.203, 6.336, 17.469], [2.808, 8.785, 14.901], [8.301, 4.277, 16.567], [0.647, 6.223, 19.577], [6.746, 4.254, 20.113], [4.36, 1.011, 19.534], [8.393, 4.494, 23.803], [7.982, 4.339, 18.617], [5.534, 2.745, 21.796], [3.145, 7.995, 23.804], [9.658, 4.748, 19.535], [6.899, 1.001, 20.163], [0.283, 2.743, 21.792], [9.538, 2.743, 23.38], [3.142, 4.495, 23.808], [1.284, 3.24, 17.78], [5.584, 4.493, 23.753], [9.541, 9.743, 23.383], [1.092, 0.994, 20.024], [9.537, 6.243, 23.38], [0.336, 0.995, 23.752], [0.486, 9.551, 19.679], [1.701, 4.494, 22.279], [2.815, 9.745, 21.993], [7.852, 0.97, 18.424], [5.537, 6.244, 21.796], [0.188, 0.796, 15.721], [6.748, 8.222, 20.172], [6.618, 2.633, 18.083], [8.395, 0.996, 23.808], [4.288, 9.744, 23.382], [6.951, 0.994, 22.282], [5.158, 9.096, 13.581], [7.903, 8.088, 18.658], [5.3, 9.78, 19.701], [5.368, 7.757, 15.952], [2.812, 2.745, 21.994], [2.815, 6.243, 21.993], [0.472, 2.919, 19.626], [5.585, 0.996, 23.754], [1.701, 0.993, 22.278], [2.945, 4.412, 17.222], [2.117, 6.019, 18.088], [8.063, 9.744, 21.999], [1.703, 7.994, 22.279], [1.206, 9.249, 17.76], [8.394, 7.991, 23.807], [0.335, 7.995, 23.751], [6.95, 4.494, 22.279], [10.444, 8.122, 15.258], [10.218, 9.66, 16.556], [5.255, 2.735, 19.716], [6.882, 7.484, 12.068], [10.238, 4.903, 14.879], [6.66, 9.78, 18.076], [8.421, 8.498, 16.64], [7.515, 10.039, 13.359], [1.656, 0.223, 13.132], [10.258, 2.863, 16.195], [5.243, 0.926, 15.496], [2.777, 7.972, 11.984], [9.643, 7.82, 19.562], [6.636, 9.55, 15.547], [6.359, 9.497, 11.927], [3.617, 10.677, 14.106], [9.122, 6.402, 15.947], [0.839, 8.299, 13.22], [4.721, 0.7, 11.962], [4.128, 8.636, 18.772], [7.316, 6.264, 17.788], [8.03, 9.45, 10.618], [3.97, 3.828, 18.773], [3.031, 7.918, 17.132], [9.255, 2.483, 18.522], [3.96, 7.105, 13.893]]}, "run_times": ["melt and quench of 2 cells with the learned potential PET-MAD, 64 runs (167 atoms): 3,577 to 6,317 s each on 4 vCPUs (AMD EPYC, Intel Xeon).", "r²SCAN relaxation in VASP, 128 runs (167 atoms): 1,064 to 16,756 s each on 16 vCPUs (AMD EPYC, Intel Xeon).", "HSE06 single point in VASP, 4 runs (167 atoms): 1,799 to 2,546 s each on 16 vCPUs (AMD EPYC)."]}